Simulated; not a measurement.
{"formula": "C4H24B2MgN4", "space_group": "P2_12_12", "property": "band gap under pressure", "method": {"name": "r²SCAN+rVV10, from cells of slightly less and more volume with the shape and atoms relaxed, at 0 K", "program": "dft", "known_error": "In our tests of r²SCAN on nine mostly stiff crystals without moments, the gap's dE/d ln V was on average 1.0 eV from the measured one and its dE/dP 7 meV per GPa, though a soft crystal's error per GPa can be many times that."}, "notes": ["Its molecules, chains or layers are only weakly bound to one another, so the modulus, and any slope per GPa, is rough.", "The remaining notes are on the crystal's structure and ground state.", "In a crystal of molecules, the gap in r²SCAN+rVV10 was typically 35 to 45% narrower than by G₀W₀ in our tests."], "structure": {"cell": {"a": 8.363, "b": 9.002, "c": 6.974}, "sites": [["N", "4c", 0.146, 0.1224, 0.3225], ["N", "4c", 0.137, 0.7969, 0.1299], ["H", "4c", 0.0123, 0.389, 0.7533], ["H", "4c", 0.0671, 0.9058, 0.6748], ["H", "4c", 0.1019, 0.0628, 0.8695], ["H", "4c", 0.1181, 0.5102, 0.9577], ["H", "4c", 0.1313, 0.3403, 0.4478], ["H", "4c", 0.127, 0.0805, 0.4565], ["H", "4c", 0.1171, 0.7315, 0.0127], ["H", "4c", 0.1488, 0.3338, 0.1956], ["H", "4c", 0.1265, 0.5978, 0.2973], ["H", "4c", 0.1403, 0.7664, 0.4271], ["H", "4c", 0.2433, 0.3177, 0.8651], ["H", "4c", 0.2343, 0.6142, 0.7033], ["Mg", "2a", 0, 0, 0.1197], ["B", "2a", 0, 0, 0.77], ["B", "2b", 0, 0.5, 0.8551], ["C", "4c", 0.094, 0.2796, 0.3193], ["C", "4c", 0.0866, 0.7136, 0.3016]], "relaxed_in": "r²SCAN+rVV10", "starting_structure": "a measured one from the Crystallography Open Database"}, "values": {"gap_slope_with_pressure_meV_per_GPa": 198, "gap_slope_with_log_volume_eV": -3.2, "least_direct_gap_slope_with_log_volume_eV": -3.24, "hydrostatic_bulk_modulus_GPa": 16.1}, "ground_state": {"method": "r²SCAN+rVV10", "program": "dft", "energy_above_hull_meV_per_atom": 162, "band_gap_eV": 6.56, "magnetic_order": "none"}, "notes_on_the_results": {"notes": ["With 2% less and more volume (steps of 0.02 in ln V), and the shape and atoms relaxed, the pressure changes by +0.34 and −0.30 GPa, which is a bulk modulus of 16.1 GPa. Each 1% of volume changes a by 0.33%, b by 0.39% and c by 0.28%.", "The r²SCAN+rVV10 gap changes by +63 meV when squeezed and by −65 meV when stretched, so dE/d ln V is −3.20 eV and dE/dP is 198.5 meV per GPa.", "The least direct gap changes by +64 meV when squeezed and by −66 meV when stretched, so its dE/d ln V is −3.24 eV and its dE/dP is 201.4 meV per GPa.", "The remaining notes are on the crystal's structure and ground state.", "Its volume ends 11% smaller than in the measured structure from which it began. The calculation leaves out thermal and zero-point expansion."]}, "run_times": {"this_property": ["r²SCAN+rVV10 relaxation in a fixed cell, 6 runs (70 atoms, 72 k-points): from 20 s (1 step) to 52 s (7 steps) on 16 vCPUs (AMD EPYC), summing to 3.5 min.", "r²SCAN+rVV10 single point with band energies, 3 runs (70 atoms, 24 k-points): from 20 s (bands at 46 k-points) to 39 s (bands at 39 k-points) on 16 vCPUs, summing to 82 s.", "Together these used 78 vCPU-minutes."]}}